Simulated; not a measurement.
{"material": "amorphous Ge₂₉Te₇₁", "family": "infrared chalcogenide glasses", "design": {"base": "Te", "second": "Ge", "second_percent": 29, "third": null, "third_percent": 0, "fourth": null, "fourth_percent": 0}, "nominal_atomic_percent": {"Ge": 29.0, "Te": 71.0}, "method": "One cell of this glass, which learned potentials quenched from the melt and DFT then relaxed. One cell's values scatter about the glass's. The melts were cooled under a load, which was chosen to bring six trial glasses near their measured densities. So fast a quench leaves more disorder than a real glass has, and the composition may really crystallise or unmix. VASP then calculated the cells in r²SCAN+rVV10 at one k-point, without spin. A learned potential proposes how the ions follow a strain or a field, and directions in which it slides are pinned. That can leave one cell's modulus a fifth too high. The moduli are Voigt's averages, an upper bound. Neighbours are counted within 0.4 Å of the sum of their covalent radii but not across four-membered rings, and their means are over the atoms. The mean bond length averages each kind of bond's median. The formation energy is from the elements' crystals and molecules, with no correction. The electrons' responses are plain r²SCAN's. The spectrum is of independent electrons on a finer mesh, with the empty bands raised by HSE06's shift. Tauc's line is fitted where α is 100,000 to 400,000 per cm. The index is at 1550 nm, from that spectrum alone. The index leaves out the defects' absorption, below the Tauc gap or under 0.25 eV in r²SCAN. A nearly gapless cell's index can be a fifth from the others'.", "check_against_measurements": {"summary": "Against measurements on chalcogenide films and glasses, this method's mean error, and its root-mean-square error in a change, were: density 3% low and 4% (32 cases, and 1 with no value); Young's modulus 14% low and 20% (32 cases); index 7% high and 11% (18 cases); dielectric constant κ 4% high and 24% (8 cases, and 2 with no value); Tauc gap 22% low and 29% (27 cases). Over amorphous materials of all sorts, they were 1% high and 2% for 50 bond lengths, and 1% high and 13% for 53 coordination numbers. Between like materials the Tauc gap did no better than predicting no change. There were too few cases to judge dielectric constant κ. No formation energy or thermal conductivity was compared.", "properties": {"density": {"bar": "met", "least_change_taken_as_resolved": "10%"}, "Young's modulus": {"bar": "missed, with an error in a change of 20%, against a bar of 13% and 44% for predicting no change", "least_change_taken_as_resolved": "22%"}, "refractive index": {"bar": "missed, with an error in a change of 11%, against a bar of 3.5% and 22% for predicting no change", "least_change_taken_as_resolved": "13%"}, "mean bond length": {"bar": "missed, with an error in a change of 2.7% among films, against a bar of 2% and 22% for predicting no change", "least_change_taken_as_resolved": "4%"}, "mean coordination number": {"bar": "missed, with an error in a change of 13% (15% among films), against a bar of 10% and 69% for predicting no change", "least_change_taken_as_resolved": "17%"}}, "failed": {"Tauc gap, between like materials": "an error in a change of 29%, against a bar of 9% and 24% for predicting no change"}}, "atoms_in_the_cell": {"Ge": 29, "Te": 71}, "density_g_per_cm3": 5.324, "youngs_modulus_gpa": 17.912, "mean_coordination": 2.64, "mean_bond_length_angstrom": 2.664, "formation_energy_ev_per_atom": 0.074, "refractive_index": 4.333, "tauc_gap_ev": 0.553, "bulk_modulus_gpa": 14.044, "shear_modulus_gpa": 6.956, "hse06_gap_between_levels_at_gamma_ev": 0.522, "failures": ["It gave no response to a field. Its ε∞ was very uneven or far too large, as a level in the gap can make it, and is left out."], "structure_from_the_learned_potential": {"cubic_cell_side_angstrom": 15.133, "positions_angstrom": {"Ge": [[0.121, 12.999, 0.097], [9.805, 2.193, 6.009], [5.765, 5.616, 2.263], [13.863, 9.178, 4.741], [1.029, 2.237, 10.365], [9.686, 6.684, 12.963], [3.655, 12.578, 7.791], [7.585, 0.199, 15.131], [7.247, 4.663, 5.668], [0.856, 8.366, 7.384], [1.845, 5.144, 0.579], [12.286, 7.256, 5.559], [8.545, 4.954, 14.344], [4.036, 2.66, 4.124], [1.546, 7.124, 14.124], [9.411, 10.562, 11.866], [11.308, 12.02, 4.28], [13.677, 14.63, 12.541], [4.618, 11.57, 9.811], [6.575, 12.124, 14.576], [6.906, 1.801, 13.297], [13.455, 5.221, 11.645], [10.747, 11.501, 8.354], [8.729, 5.267, 7.611], [1.675, 7.398, 10.767], [9.512, 0.353, 1.708], [1.891, 5.447, 9.257], [1.682, 14.794, 2.853], [5.903, 15.05, 9.924]], "Te": [[8.28, 13.579, 13.276], [14.77, 13.916, 4.233], [14.623, 7.547, 12.267], [9.546, 10.015, 4.718], [4.076, 0.003, 8.048], [5.445, 3.042, 1.984], [11.355, 0.241, 5.296], [6.963, 12.661, 9.899], [1.446, 3.595, 12.646], [1.07, 9.242, 0.531], [1.045, 12.53, 7.588], [1.573, 3.464, 3.744], [5.003, 10.36, 13.465], [9.103, 3.767, 4.062], [15.069, 10.912, 13.658], [13.569, 7.646, 7.99], [12.409, 0.18, 8.636], [13.019, 4.187, 2.664], [14.533, 6.308, 1.497], [8.46, 11.381, 6.936], [1.526, 9.683, 9.548], [10.122, 2.911, 14.528], [13.013, 1.51, 11.038], [7.523, 6.079, 9.741], [14.161, 12.571, 11.009], [5.064, 12.409, 3.627], [7.633, 1.719, 9.27], [3.716, 6.987, 1.416], [11.007, 10.435, 14.04], [3.577, 0.095, 4.573], [1.264, 1.836, 1.484], [6.164, 4.304, 13.528], [11.512, 7.739, 14.508], [7.66, 8.743, 8.564], [3.52, 3.649, 10.132], [4.859, 9.085, 9.091], [1.201, 10.156, 5.474], [8.652, 13.118, 2.773], [4.806, 0.727, 12.123], [11.67, 14.001, 14.061], [6.233, 6.783, 4.574], [10.451, 13.724, 9.767], [10.52, 3.438, 8.165], [13.944, 1.279, 5.141], [3.33, 11.997, 12.034], [3.569, 7.39, 12.496], [4.833, 10.99, 6.083], [9.798, 7.429, 6.608], [11.261, 7.881, 2.837], [7.882, 8.448, 12.513], [2.076, 12.472, 1.722], [9.143, 1.984, 11.908], [5.603, 9.982, 2.387], [13.363, 4.841, 5.271], [8.175, 6.288, 1.424], [0.565, 7.451, 3.714], [7.968, 0.424, 6.584], [14.627, 4.291, 9.306], [5.331, 14.077, 0.656], [1.257, 13.953, 10.063], [10.98, 5.709, 10.857], [13.917, 3.641, 13.69], [12.727, 10.237, 2.548], [5.081, 3.326, 6.406], [7.963, 10.475, 0.983], [7.581, 0.407, 3.635], [12.732, 11.604, 6.696], [2.449, 6.347, 6.901], [0.812, 15.066, 13.786], [11.145, 9.573, 10.043], [13.098, 13.83, 1.373]]}}, "structure_relaxed_by_dft": {"cubic_cell_side_angstrom": 15.158, "positions_angstrom": {"Ge": [[0.278, 13.007, 0.124], [9.76, 2.293, 5.972], [5.725, 5.659, 2.269], [13.889, 8.7, 4.376], [0.751, 2.133, 10.306], [9.829, 6.782, 13.127], [3.809, 12.501, 7.734], [7.603, 0.289, 0.086], [7.194, 4.794, 5.716], [0.813, 8.296, 7.33], [2.05, 5.036, 0.466], [12.352, 7.179, 5.793], [8.606, 5.062, 14.478], [4.054, 2.66, 4.122], [1.385, 7.16, 14.267], [9.727, 10.799, 12.092], [11.361, 12.105, 4.252], [13.85, 14.524, 12.484], [4.746, 11.495, 9.769], [6.541, 12.242, 14.545], [6.939, 1.872, 13.398], [13.461, 5.204, 11.786], [10.798, 11.667, 8.373], [8.73, 5.394, 7.61], [1.64, 7.41, 10.803], [9.438, 0.42, 1.89], [1.849, 5.421, 9.321], [1.693, 14.786, 2.937], [6.097, 15.009, 10.006]], "Te": [[8.321, 13.714, 13.339], [14.742, 13.926, 4.223], [14.601, 7.558, 12.298], [9.264, 10.32, 4.514], [4.261, 15.064, 8.135], [5.345, 3.076, 1.888], [11.312, 0.279, 5.414], [7.126, 12.538, 10.048], [1.618, 3.555, 12.453], [0.928, 9.251, 0.66], [1.207, 12.58, 7.524], [1.591, 3.464, 3.718], [5.025, 10.41, 13.477], [9.014, 3.898, 4.045], [0.319, 10.966, 13.656], [13.551, 7.716, 8.062], [12.452, 0.366, 8.515], [12.27, 4.309, 2.637], [14.446, 5.655, 1.227], [8.459, 11.418, 7.094], [1.561, 9.65, 9.458], [10.136, 3.007, 14.729], [13.157, 1.476, 11.09], [7.582, 6.073, 9.829], [14.305, 12.531, 10.883], [4.987, 12.426, 3.664], [7.777, 1.719, 9.373], [3.691, 7.032, 1.384], [11.506, 10.5, 14.115], [3.551, 0.115, 4.689], [1.282, 1.779, 1.505], [6.196, 4.383, 13.699], [11.759, 7.723, 14.631], [7.704, 8.722, 8.734], [3.515, 3.651, 10.17], [4.887, 8.988, 9.013], [0.938, 9.928, 5.294], [8.474, 13.137, 2.828], [4.905, 0.763, 12.132], [11.795, 13.851, 13.952], [6.107, 6.861, 4.605], [10.46, 13.985, 9.644], [10.489, 3.535, 8.146], [13.94, 1.286, 5.116], [3.375, 11.999, 11.917], [3.451, 7.484, 12.641], [4.75, 10.81, 5.961], [9.804, 7.6, 6.641], [10.706, 8.299, 2.776], [8.169, 8.661, 12.614], [2.207, 12.467, 1.829], [9.177, 2.089, 12.047], [5.603, 10.026, 2.294], [13.122, 4.679, 5.17], [8.143, 6.379, 1.535], [0.424, 6.979, 3.371], [8.011, 0.442, 6.605], [14.531, 4.341, 9.405], [5.332, 14.179, 0.676], [1.428, 13.937, 9.961], [11.013, 5.667, 11.024], [14.009, 3.596, 13.746], [12.716, 10.213, 2.533], [5.138, 3.299, 6.421], [7.942, 10.561, 0.942], [7.41, 0.401, 3.734], [12.688, 11.551, 6.634], [2.395, 6.248, 6.926], [0.95, 15.018, 13.732], [11.267, 9.792, 10.102], [13.181, 13.831, 1.282]]}}, "run_times": ["melt and quench on a learned NEP in LAMMPS, and an anneal on PET-MAD-S 1.6, 6 runs (100 atoms): 954 to 1,323 s each on 4 vCPUs (AMD EPYC).", "r²SCAN+rVV10 relaxation in VASP, 6 runs (100 atoms): 780 to 1,800 s each on 16 vCPUs (AMD EPYC, Intel Xeon).", "r²SCAN response to a field in VASP, with no result, 2 runs: 62 to 106 s each on 16 vCPUs (Intel Xeon).", "r²SCAN+rVV10 elastic constants in VASP, 6 runs (100 atoms): 850 to 1,568 s each on 16 vCPUs (AMD EPYC, Intel Xeon).", "HSE06 levels in VASP, 4 runs (100 atoms): 187 to 1,286 s each on 16 vCPUs (AMD EPYC, Intel Xeon).", "r²SCAN optical spectrum in VASP, 4 runs (100 atoms): 486 to 1,096 s each on 16 vCPUs (AMD EPYC, Intel Xeon).", "r²SCAN response to a field in VASP, 2 runs (100 atoms): 4,077 to 4,292 s each on 16 vCPUs (AMD EPYC).", "r²SCAN+rVV10 force constants in VASP, 2 runs (100 atoms): 515 to 1,008 s each on 16 vCPUs (AMD EPYC, Intel Xeon)."]}